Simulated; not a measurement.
{"formula": "LiAc(SO4)2", "space_group": "P-3m1", "property": "Bader charges", "method": {"name": "r²SCAN, with Bader's analysis of the density", "program": "our DFT code", "known_error": "In our tests on over 100 crystals, our DFT code's and VASP's mean charges of an element differed by 0.01 e in the median, and by about 0.3 e at most, in perchlorates, where our DFT code's match a calculation with all the electrons."}, "notes": ["A Bader charge is not an oxidation state: in a salt it's usually smaller, and in an alloy it also counts how the atoms share the space.", "Our own script averages the atoms' charges, and gives any maximum of the density on a bond between two like atoms of a non-metal or metalloid to those atoms.", "The values leave out spin–orbit coupling.", "The remaining notes are on the crystal's structure and ground state.", "The gap in r²SCAN is typically 20 to 30% too narrow, by our tests."], "structure": {"cell": {"a": 5.154, "c": 6.995}, "sites": [["Li", "1a", 0, 0, 0], ["Ac", "1b", 0, 0, 0.5], ["S", "2d", "1/3", "2/3", 0.2621], ["O", "2d", "1/3", "2/3", 0.478], ["O", "6i", 0.1764, 0.8236, 0.1988]], "relaxed_in": "r²SCAN", "starting_structure": "a calculated one from the Alexandria database"}, "values": {"mean_charges_e": {"Li": 0.93, "Ac": 2.44, "S": 4.1, "O": -1.45}, "mean_basin_volumes_Å3": {"Li": 3.1, "Ac": 20.8, "S": 3.4, "O": 15.7}}, "ground_state": {"method": "r²SCAN", "program": "our DFT code", "energy_above_hull_meV_per_atom": 5, "magnetic_order": "none"}, "notes_on_the_results": {"notes": ["The basins leave out 3% of the cell, where the density is under 0.001 electrons per bohr³."]}, "run_times": {"this_property": ["Our DFT code, r²SCAN single point with Bader charges (12 atoms, 288 k-points): 22 s on 4 vCPUs (Intel Xeon)."]}}